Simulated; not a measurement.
{"formula": "TbN", "space_group": "Fm-3m", "property": "the elastic constants, and the bulk, shear and Young's moduli, in a hybrid", "method": {"name": "small strains in a hybrid, starting from the crystal as relaxed in HSEsol", "program": "dft", "run_in": "HSEsol", "as_run": ["The DFT code strained the relaxed crystal in HSEsol. Its stresses are corrected for a coarse k-mesh by runs of r²SCAN."], "in_general": "The crystal is strained slightly along each independent direction, in the hybrid that relaxed it and its own magnetic order. Each cell's atoms are relaxed on a coarse k-mesh, and r²SCAN's change of stress on a fine one corrects for that, except in a magnetic or correlated insulator, or where a strain nearly closes r²SCAN's gap. The moduli are Hill's means at 0 K. The DFT code relaxes the crystal and each strained cell's atoms, and gives the stresses. Our own scripts combine them and fit the constants.", "caveats": ["Those differ slightly, which adds to the error of any difference between the runs, and can by itself fail a check.", "Our PAW files hold the 4f electrons of Tb in the core, as those of a trivalent ion, so its 4f moments and levels are left out unless a method treats that shell by name."]}, "notes": ["The DFT code strained the relaxed crystal in HSEsol. Its stresses are corrected for a coarse k-mesh by runs of r²SCAN."], "values": {"bulk_modulus_in_GPa": 181, "shear_modulus_in_GPa": 136, "Young's_modulus_in_GPa": 326}, "structure": {"cell": {"a": 4.886}, "sites": [["Tb", "4a", 0, 0, 0], ["N", "4b", 0.5, 0.5, 0.5]], "relaxed_in": "HSEsol", "starting_structure": "a measured one from the Crystallography Open Database"}, "notes_on_the_results": {"notes": ["Elastic constants in GPa (atoms relaxed under strains of about 1%): C₁₁ = 372, C₁₂ = 85.1, C₄₄ = 131.", "A polycrystal, by Hill's mean: bulk modulus 181 GPa, shear modulus 136 GPa, Young's modulus 326 GPa, Poisson's ratio 0.20.", "Held at HSEsol's lattice and not its own, and with its atoms relaxed, r²SCAN gives a bulk modulus of 190 GPa and a shear modulus of 137 GPa."]}, "run_times": {"this_calculation": ["r²SCAN relaxation in a fixed cell for the elastic constants (2 atoms, 24×24×24 k-mesh, 1 step): 8 s on 4 vCPUs (AMD EPYC).", "r²SCAN relaxation in a fixed cell for the elastic constants, 2 runs (2 atoms, 24×24×24 k-mesh, 1 step): 6 s each on 16 vCPUs (AMD EPYC).", "HSEsol relaxation in a fixed cell for the elastic constants, 2 runs (2 atoms, 7×7×7 k-mesh, 1 step): 7 to 12 s each on 16 vCPUs.", "r²SCAN single point for the elastic constants, 2 runs (2 atoms, 7×7×7 k-mesh): 6 s each on 4 vCPUs (Intel Xeon).", "r²SCAN single point for the elastic constants, 2 runs (2 atoms, 24×24×24 k-mesh): 13 to 14 s each on 4 vCPUs (AMD EPYC).", "Together these used 11 vCPU-minutes."]}}